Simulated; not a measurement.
{"material": "amorphous SiO₂/largely crystalline HfO₂ with an oxide layer of 50% La and 50% Sr", "family": "dipole layers between amorphous silica and largely crystalline hafnia", "design": {"dopant": "La", "codopant": "Sr", "share": 50}, "added_cations_1e14_per_cm2": {"La": 3.63, "Sr": 3.63}, "method": "Learned potentials made this structure. NEP89 quenched the two films, and PET-MAD relaxed them, and then, with every mass set to 25 u, melted the middle of the stack at 5000 K, held it at 3200 K for 4.5 ps, cooled it to 1400 K in 9 ps and then to 100 K, and relaxed it. r²SCAN at 500 eV (PAW, Γ point, dipole correction) then relaxed it for up to 12 steps, towards 0.12 eV/Å. Atoms tagged 0 stayed where the potentials put them, and those tagged 2 moved as one body. The undoped stacks' and crystalline oxides' values were calculated beforehand in the DFT code, with the same PAW files. A threshold shift is the vacuum step of a blank, which is the same stack with a layer of HfO₂, less this stack's.", "check_against_measurements": "This method missed its check: for six elements, differences between mean shifts were 0.32 V off, where 0.25 was allowed and predicting no change gives 0.44. That supports a large change's direction, and not its size. The other quantities are unchecked. Measured with Sr alone, in other stacks: the most negative of five caps of unknown dose (Kirsch et al., Applied Physics Letters, 2008), whose shifts were 0.25 to 0.6 V in size (Sivasubramani et al., VLSI Symposium 2007).", "limits": "There is no silicon channel, gate metal or fixed charge, and the layer was put at the interface by hand. The potentials have no explicit long-range electrostatics. PET-MAD's energies favour large dipoles more than r²SCAN's do, so it probably exaggerates differences between layers. The slab's free faces can set its gap. The melt's height is fixed by an assumed volume for each oxide, which the added thickness mostly repeats.", "note": "This is one small glass. Its step scatters from glass to glass by 0.6 to 1.2 V, depending on the layer, so only the mean of many is a prediction. A state's shares are as the DFT code divides it among the atoms, and another division would give other shares.", "zero_of_the_shifts": "The blank only adds HfO₂ to HfO₂, which should shift nothing, yet its vacuum step lies 0.26 ± 0.05 V from that of the stack with no layer, for an unknown cause. So the zero of these shifts is unsure by about that much, and those from the blank were mostly more negative than the measured ones.", "threshold_shift_of_all_cells_V": {"mean": -0.976, "standard_error": 0.083, "cells": 127, "mean_from_the_stack_with_no_layer": -0.716}, "r2SCAN": {"vacuum_step_hafnia_less_silica_eV": 1.27, "slab_gap_eV": 2.94, "highest_filled_state_shares": {"Si": 0.0, "O": 0.95, "Hf": 0.04, "La": 0.0, "Sr": 0.0}, "lowest_empty_state_shares": {"Si": 0.28, "O": 0.69, "Hf": 0.0, "La": 0.01, "Sr": 0.02}, "threshold_shift_V": -3.103, "largest_force_left_eV_per_angstrom": 0.088, "dopants": {"La": {"effective_coordination_number": 6.13, "oxygen_bond_angstrom": 2.431, "share_of_its_oxygens_on_Si": 0.38, "share_of_its_oxygens_on_Hf": 0.62}, "Sr": {"effective_coordination_number": 5.85, "oxygen_bond_angstrom": 2.545, "share_of_its_oxygens_on_Si": 0.61, "share_of_its_oxygens_on_Hf": 0.48}}, "Si_O_Si_bridges": 42, "oxygens_on_one_Si": 12, "O_O_bonds": 0}, "structure_from_the_learned_potentials": {"cell_angstrom": [10.5, 10.5, 29.0], "elements": "Si O O O O Si O Si O O O O O O O O Si O O O O Si Si O Si Si Si Si O O O O O O O O O Si O O O Si Si O O O Si O Si Si Si Si O O Si O O O O O O O Si Si O O Si Si O Si O O Hf O O O Hf O O Hf O Hf Hf Hf O O O Hf Hf Hf O O O O O O O O O O O Hf O Hf Hf O O O Hf Hf O Hf O Hf O O O O O Hf Hf O O O O O Hf O O O O Hf Hf O Hf O O O O O O O Hf Hf O La Sr La O O O O O O Sr O Sr La Sr O La O", "tags": "111110011001101000000000011101110111111111001001100110110110101100000001212111111121211212121212122122221121111111212222212221112212211122221222111111111111111111", "positions_angstrom": [[1.654, 9.877, 11.475], [8.19, 3.385, 9.846], [9.159, 7.234, 13.24], [6.44, 6.883, 12.299], [4.307, 0.086, 10.46], [8.188, 0.898, 6.756], [1.486, 5.811, 5.107], [4.291, 0.194, 12.184], [2.365, 4.185, 11.987], [5.612, 6.841, 7.104], [10.018, 4.666, 8.367], [0.163, 3.525, 10.848], [8.98, 4.476, 13.324], [2.063, 1.444, 7.727], [8.716, 9.393, 10.397], [3.98, 1.221, 5.779], [5.26, 0.381, 6.349], [0.76, 6.857, 7.423], [5.217, 0.581, 7.95], [10.128, 4.132, 5.86], [8.543, 2.496, 7.083], [6.962, 6.324, 7.902], [1.515, 7.2, 6.016], [6.756, 0.891, 5.944], [4.861, 9.972, 9.058], [6.004, 5.438, 12.8], [9.569, 2.56, 10.198], [9.12, 10.374, 11.666], [9.312, 0.175, 5.782], [4.938, 1.466, 13.036], [6.559, 4.3, 11.716], [4.396, 5.428, 12.63], [3.102, 7.544, 6.23], [2.153, 8.368, 11.654], [5.009, 9.355, 12.698], [2.661, 0.316, 12.351], [6.23, 9.263, 9.622], [3.115, 4.676, 13.37], [1.548, 10.441, 9.95], [10.285, 1.706, 9.024], [6.586, 5.514, 9.293], [6.388, 6.073, 15.664], [1.259, 4.335, 5.821], [4.125, 8.691, 8.365], [1.563, 5.528, 9.746], [7.865, 5.227, 7.037], [2.407, 1.551, 6.097], [0.405, 5.873, 12.078], [9.29, 5.794, 12.494], [0.943, 5.465, 8.244], [9.067, 4.085, 7.116], [7.763, 9.172, 9.09], [8.116, 10.377, 12.902], [0.387, 9.993, 7.646], [1.137, 4.766, 11.145], [0.138, 9.96, 12.11], [1.448, 0.438, 5.401], [9.076, 1.469, 11.283], [5.683, 2.753, 19.015], [7.754, 7.709, 8.335], [3.581, 3.398, 14.234], [8.077, 10.421, 8.101], [7.498, 4.747, 10.433], [4.374, 1.999, 14.604], [0.643, 8.482, 5.464], [5.111, 9.277, 6.025], [0.287, 9.986, 6.023], [4.492, 8.036, 6.908], [2.027, 2.975, 5.363], [0.948, 0.635, 8.648], [1.867, 4.512, 7.324], [3.516, 0.879, 15.304], [8.322, 9.592, 22.354], [0.415, 4.344, 17.79], [4.441, 9.585, 23.84], [8.49, 6.035, 20.196], [9.813, 0.958, 19.772], [8.614, 2.576, 20.295], [0.549, 2.526, 19.61], [4.394, 4.299, 19.701], [10.377, 9.412, 15.373], [4.624, 7.833, 19.72], [0.487, 0.831, 23.451], [4.667, 0.93, 19.635], [7.207, 0.843, 22.071], [3.328, 4.294, 18.048], [6.022, 5.198, 16.952], [5.739, 0.838, 23.465], [9.96, 7.763, 19.842], [3.079, 6.076, 22.36], [0.459, 0.417, 17.945], [1.632, 9.578, 23.879], [0.48, 6.064, 19.744], [4.442, 6.08, 23.842], [3.319, 6.156, 20.159], [1.634, 6.076, 23.879], [5.704, 2.369, 15.488], [6.887, 6.092, 23.893], [1.637, 2.577, 23.878], [3.292, 8.153, 18.117], [4.492, 4.336, 21.877], [0.49, 7.829, 23.456], [4.488, 0.833, 21.879], [0.489, 4.328, 23.454], [6.854, 2.334, 17.305], [8.006, 9.475, 16.413], [4.444, 2.588, 23.834], [5.76, 5.89, 19.739], [9.666, 0.673, 16.324], [1.908, 9.59, 18.761], [5.565, 7.396, 15.23], [7.273, 9.574, 18.483], [0.522, 8.17, 17.997], [9.815, 4.215, 19.58], [9.734, 0.843, 21.867], [0.39, 2.101, 15.826], [9.739, 7.837, 21.872], [4.492, 7.828, 21.882], [9.692, 9.592, 23.825], [5.738, 4.338, 23.467], [8.325, 6.092, 22.36], [5.95, 0.547, 17.744], [7.21, 7.84, 22.074], [6.887, 2.589, 23.887], [6.884, 9.59, 23.884], [8.505, 9.621, 20.13], [7.244, 6.046, 18.471], [8.248, 2.106, 15.791], [1.961, 0.828, 22.063], [9.693, 6.086, 23.833], [3.433, 2.535, 20.262], [8.323, 2.593, 22.356], [3.078, 9.579, 22.362], [3.289, 9.517, 20.286], [9.522, 7.96, 16.514], [0.548, 9.572, 20.194], [9.736, 4.34, 21.871], [1.965, 7.827, 22.07], [7.209, 4.345, 22.076], [1.961, 4.328, 22.065], [6.056, 7.907, 18.172], [9.695, 2.588, 23.827], [5.74, 7.836, 23.469], [3.077, 2.58, 22.356], [8.451, 1.007, 18.125], [0.997, 7.675, 13.835], [7.465, 2.415, 13.5], [7.164, 8.501, 13.836], [7.957, 6.567, 15.952], [3.261, 0.557, 18.23], [8.612, 5.762, 10.985], [8.212, 4.218, 18.122], [6.421, 5.054, 14.315], [5.768, 9.696, 19.908], [9.606, 4.315, 15.784], [8.557, 7.721, 18.334], [4.533, 9.473, 16.39], [1.905, 2.449, 17.541], [4.371, 7.555, 11.151], [0.26, 6.609, 15.756], [1.91, 6.098, 17.861], [2.351, 5.795, 14.185]]}, "structure_after_r2SCAN": {"cell_angstrom": [10.5, 10.5, 29.0], "elements": "Si O O O O Si O Si O O O O O O O O Si O O O O Si Si O Si Si Si Si O O O O O O O O O Si O O O Si Si O O O Si O Si Si Si Si O O Si O O O O O O O Si Si O O Si Si O Si O O Hf O O O Hf O O Hf O Hf Hf Hf O O O Hf Hf Hf O O O O O O O O O O O Hf O Hf Hf O O O Hf Hf O Hf O Hf O O O O O Hf Hf O O O O O Hf O O O O Hf Hf O Hf O O O O O O O Hf Hf O La Sr La O O O O O O Sr O Sr La Sr O La O", "tags": "111110011001101000000000011101110111111111001001100110110110101100000001212111111121211212121212122122221121111111212222212221112212211122221222111111111111111111", "positions_angstrom": [[1.517, 9.832, 11.454], [8.104, 3.299, 9.636], [8.936, 7.093, 13.094], [6.251, 6.674, 12.093], [4.25, 0.069, 10.426], [8.188, 0.898, 6.756], [1.486, 5.811, 5.107], [4.152, 0.113, 12.133], [2.125, 3.958, 11.976], [5.612, 6.841, 7.104], [10.018, 4.666, 8.367], [0.006, 3.448, 10.75], [8.744, 4.306, 13.093], [2.063, 1.444, 7.727], [8.725, 9.313, 10.356], [3.98, 1.221, 5.779], [5.26, 0.381, 6.349], [0.76, 6.857, 7.423], [5.217, 0.581, 7.95], [10.128, 4.132, 5.86], [8.543, 2.496, 7.083], [6.962, 6.324, 7.902], [1.515, 7.2, 6.016], [6.756, 0.891, 5.944], [4.861, 9.972, 9.058], [5.807, 5.213, 12.533], [9.438, 2.47, 10.107], [9.006, 10.316, 11.634], [9.312, 0.175, 5.782], [4.782, 1.398, 12.937], [6.41, 4.089, 11.468], [4.21, 5.168, 12.297], [3.102, 7.544, 6.23], [1.966, 8.306, 11.557], [4.811, 9.248, 12.652], [2.539, 0.245, 12.308], [6.231, 9.288, 9.614], [2.994, 4.545, 13.239], [1.51, 10.432, 9.941], [10.24, 1.661, 8.958], [6.484, 5.45, 9.187], [6.07, 5.74, 15.368], [1.259, 4.335, 5.821], [4.125, 8.691, 8.365], [1.532, 5.466, 9.758], [7.865, 5.227, 7.037], [2.407, 1.551, 6.097], [0.23, 5.748, 11.998], [9.095, 5.662, 12.355], [0.943, 5.465, 8.244], [9.067, 4.085, 7.116], [7.754, 9.164, 9.078], [7.954, 10.265, 12.816], [0.387, 9.993, 7.646], [0.995, 4.646, 11.1], [0.025, 9.978, 12.097], [1.448, 0.438, 5.401], [8.896, 1.389, 11.17], [5.366, 2.31, 18.738], [7.754, 7.709, 8.335], [3.422, 3.301, 14.162], [8.077, 10.421, 8.101], [7.387, 4.624, 10.281], [4.173, 1.879, 14.51], [0.643, 8.482, 5.464], [5.111, 9.277, 6.025], [0.287, 9.986, 6.023], [4.492, 8.036, 6.908], [2.027, 2.975, 5.363], [0.948, 0.635, 8.648], [1.867, 4.512, 7.324], [3.273, 0.748, 15.133], [7.942, 9.101, 21.991], [0.079, 3.87, 17.484], [4.061, 9.094, 23.478], [8.138, 5.547, 19.829], [9.504, 0.479, 19.443], [8.248, 2.085, 19.907], [0.211, 2.057, 19.307], [4.055, 3.829, 19.364], [10.15, 8.988, 15.13], [4.266, 7.357, 19.368], [0.107, 0.339, 23.088], [4.345, 0.478, 19.307], [6.826, 0.352, 21.708], [3.027, 3.83, 17.683], [5.629, 4.887, 16.634], [5.358, 0.347, 23.102], [9.622, 7.289, 19.508], [2.699, 5.585, 21.997], [0.171, -0.037, 17.61], [1.252, 9.087, 23.516], [0.128, 5.59, 19.426], [4.061, 5.588, 23.479], [2.958, 5.683, 19.769], [1.253, 5.584, 23.516], [5.499, 2.166, 15.382], [6.506, 5.6, 23.53], [1.256, 2.086, 23.515], [2.965, 7.702, 17.727], [4.111, 3.844, 21.514], [0.109, 7.338, 23.093], [4.107, 0.342, 21.516], [0.108, 3.837, 23.092], [6.669, 1.941, 17.126], [7.702, 9.023, 16.015], [4.064, 2.096, 23.471], [5.41, 5.437, 19.407], [9.4, 0.262, 16.0], [1.576, 9.114, 18.426], [5.299, 7.084, 14.899], [6.925, 9.116, 18.174], [0.194, 7.697, 17.678], [9.477, 3.736, 19.257], [9.354, 0.351, 21.504], [0.123, 1.665, 15.487], [9.358, 7.346, 21.509], [4.111, 7.337, 21.519], [9.311, 9.101, 23.462], [5.358, 3.847, 23.104], [7.944, 5.6, 21.997], [5.664, 0.121, 17.461], [6.829, 7.349, 21.711], [6.507, 2.098, 23.524], [6.504, 9.098, 23.521], [8.156, 9.146, 19.786], [6.886, 5.616, 18.149], [7.987, 1.695, 15.513], [1.58, 0.337, 21.7], [9.312, 5.595, 23.47], [3.072, 2.056, 19.873], [7.942, 2.101, 21.993], [2.697, 9.088, 21.999], [2.934, 9.008, 19.931], [9.223, 7.495, 16.21], [0.207, 9.099, 19.857], [9.356, 3.849, 21.508], [1.585, 7.336, 21.707], [6.829, 3.854, 21.713], [1.581, 3.836, 21.702], [5.731, 7.459, 17.842], [9.314, 2.097, 23.464], [5.36, 7.344, 23.106], [2.697, 2.089, 21.994], [8.173, 0.513, 17.782], [0.824, 7.496, 13.693], [7.199, 2.23, 13.321], [6.958, 8.325, 13.728], [7.655, 6.146, 15.651], [2.96, 0.057, 17.893], [8.488, 5.653, 10.819], [7.834, 3.733, 17.761], [6.127, 4.715, 14.029], [5.42, 9.218, 19.573], [9.332, 3.884, 15.501], [8.224, 7.271, 17.992], [4.207, 9.166, 16.106], [1.633, 1.986, 17.251], [4.156, 7.439, 11.119], [-0.022, 6.178, 15.436], [1.599, 5.632, 17.56], [2.36, 5.781, 13.994]]}, "run_times": ["melt and quench of 2 cells with the learned potential PET-MAD, 64 runs (162 atoms): 2,197 to 5,242 s each on 4 vCPUs (AMD EPYC, Intel Xeon).", "r²SCAN relaxation, 128 runs (162 atoms): 117 to 1,333 s each on 16 vCPUs (AMD EPYC, Intel Xeon).", "HSE06 single point, 4 runs (162 atoms): 443 to 691 s each on 16 vCPUs (AMD EPYC)."]}